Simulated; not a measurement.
{"material": "amorphous Ge₃₉Sb₂₀Te₄₁", "family": "selector and phase-change alloys", "design": {"base": "Te", "second": "Ge", "second_percent": 39, "third": "Sb", "third_percent": 20, "fourth": null, "fourth_percent": 0}, "nominal_atomic_percent": {"Ge": 39.0, "Sb": 20.0, "Te": 41.0}, "method": "One cell of this glass, which learned potentials quenched from the melt and DFT then relaxed. One cell's values scatter about the glass's. The melts were cooled under a load, which was chosen to bring six trial glasses near their measured densities. So fast a quench leaves more disorder than a real glass has, and the composition may really crystallise or unmix. VASP then calculated the cells in r²SCAN+rVV10 at one k-point, without spin. A cell counts as relaxed if no force is over 0.15 eV/Å. A learned potential proposes how the ions follow a strain or a field, and directions in which it slides are pinned. That can leave one cell's modulus a fifth too high. The moduli are Voigt's averages, an upper bound. Neighbours are counted within 0.4 Å of the sum of their covalent radii but not across four-membered rings, and their means are over the atoms. The mean bond length averages each kind of bond's median. The formation energy is from the elements' crystals and molecules, whose runs had their own cutoff and k-meshes, with no correction. The electrons' responses are plain r²SCAN's. The spectrum is of independent electrons on a finer mesh, with the empty bands raised by HSE06's shift. Tauc's line is fitted where α is 100,000 to 400,000 per cm. The index is at 1550 nm, from that spectrum alone. The index leaves out the defects' absorption, below the Tauc gap or under 0.25 eV in r²SCAN. A nearly gapless cell's index can be a fifth from the others'.", "check_against_measurements": {"summary": "Against measurements on chalcogenide films and glasses, this method's mean error, and its root-mean-square error in a change, were: density 3% low and 4% (32 cases, and 1 with no value); Young's modulus 14% low and 20% (32 cases); index 7% high and 11% (18 cases); dielectric constant κ 4% high and 24% (8 cases, and 2 with no value); Tauc gap 22% low and 29% (27 cases). Over amorphous materials of all sorts, they were 1% high and 2% for 50 bond lengths, and 1% high and 13% for 53 coordination numbers. Between like materials the Tauc gap did no better than predicting no change. There were too few cases to judge dielectric constant κ. No formation energy or thermal conductivity was compared.", "properties": {"density": {"bar": "met", "least_change_taken_as_resolved": "10%"}, "Young's modulus": {"bar": "missed, with an error in a change of 20%, against a bar of 13% and 44% for predicting no change", "least_change_taken_as_resolved": "22%"}, "refractive index": {"bar": "missed, with an error in a change of 11%, against a bar of 3.5% and 22% for predicting no change", "least_change_taken_as_resolved": "13%"}, "mean bond length": {"bar": "missed, with an error in a change of 2.7% among films, against a bar of 2% and 22% for predicting no change", "least_change_taken_as_resolved": "4%"}, "mean coordination number": {"bar": "missed, with an error in a change of 13% (15% among films), against a bar of 10% and 69% for predicting no change", "least_change_taken_as_resolved": "17%"}}, "failed": {"Tauc gap, between like materials": "an error in a change of 29%, against a bar of 9% and 24% for predicting no change"}}, "atoms_in_the_cell": {"Ge": 39, "Sb": 20, "Te": 41}, "density_g_per_cm3": 5.668, "youngs_modulus_gpa": 31.886, "mean_coordination": 3.08, "mean_bond_length_angstrom": 2.738, "formation_energy_ev_per_atom": 0.073, "refractive_index": 4.913, "bulk_modulus_gpa": 23.63, "shear_modulus_gpa": 12.503, "hse06_gap_between_levels_at_gamma_ev": 0.743, "failures": ["It gave no response to a field. Its gap in r²SCAN is under 0.25 eV, which is too narrow for a finite field."], "structure_from_the_learned_potential": {"cubic_cell_side_angstrom": 14.491, "positions_angstrom": {"Ge": [[3.807, 3.854, 11.166], [13.582, 13.814, 5.498], [3.653, 11.275, 14.355], [13.252, 7.12, 6.353], [14.189, 1.102, 1.749], [13.682, 4.21, 3.715], [14.092, 6.441, 2.814], [8.125, 1.802, 10.999], [7.905, 1.41, 6.154], [10.303, 12.246, 8.657], [6.261, 12.763, 6.827], [13.318, 7.41, 10.508], [1.096, 1.809, 8.271], [0.008, 7.828, 8.352], [12.614, 4.737, 5.905], [0.985, 0.841, 5.868], [14.018, 11.326, 5.897], [9.412, 6.146, 11.543], [2.76, 13.984, 12.061], [5.688, 7.911, 11.586], [13.86, 9.102, 0.018], [7.127, 10.028, 14.063], [3.195, 10.242, 10.453], [11.814, 10.221, 6.174], [12.44, 8.676, 12.549], [2.479, 5.901, 10.628], [9.72, 8.259, 8.541], [10.971, 7.908, 5.688], [9.032, 7.264, 1.5], [4.803, 13.861, 10.534], [4.113, 6.629, 5.681], [3.182, 8.695, 6.893], [5.52, 8.571, 2.551], [6.365, 13.88, 13.925], [0.122, 10.065, 3.882], [2.219, 6.752, 8.367], [11.755, 0.682, 6.608], [7.969, 11.478, 3.688], [6.766, 5.155, 4.32]], "Sb": [[0.853, 7.665, 4.768], [10.256, 1.173, 14.263], [11.429, 0.121, 9.254], [6.064, 4.178, 7.915], [0.778, 6.881, 0.463], [12.436, 9.901, 2.159], [10.906, 10.901, 12.334], [8.005, 11.653, 9.831], [9.929, 4.631, 5.615], [2.398, 11.118, 2.983], [1.112, 10.259, 7.929], [1.553, 2.56, 14.277], [11.552, 7.346, 3.044], [0.484, 11.53, 14.444], [6.576, 3.535, 0.492], [9.721, 10.134, 0.391], [7.434, 10.385, 7.248], [13.609, 4.225, 13.921], [6.7, 6.673, 6.602], [3.634, 12.883, 7.34]], "Te": [[11.832, 10.068, 8.866], [14.477, 5.102, 11.065], [8.92, 3.614, 8.126], [12.196, 3.061, 1.868], [2.697, 4.689, 6.824], [7.631, 14.28, 8.576], [8.616, 8.744, 11.066], [5.288, 8.876, 8.583], [5.903, 11.349, 1.521], [10.2, 1.799, 4.686], [9.508, 12.556, 1.752], [11.247, 6.152, 9.468], [9.134, 14.029, 12.222], [9.989, 12.16, 5.959], [6.739, 13.865, 4.536], [12.032, 2.45, 12.291], [5.363, 11.033, 12.113], [6.426, 7.495, 14.371], [3.525, 14.054, 0.1], [2.815, 8.696, 1.414], [5.697, 1.397, 12.097], [1.25, 11.775, 11.711], [12.594, 12.86, 13.606], [6.108, 5.238, 10.825], [2.936, 13.905, 4.819], [4.493, 5.937, 3.149], [4.397, 10.224, 4.846], [7.327, 0.977, 1.423], [8.496, 4.57, 2.378], [11.141, 6.667, 13.548], [5.828, 2.812, 5.094], [1.191, 2.453, 3.708], [3.838, 0.939, 8.541], [14.21, 13.955, 8.952], [2.824, 8.065, 12.073], [12.955, 2.873, 7.645], [3.444, 4.62, 13.69], [8.062, 8.448, 3.763], [8.888, 3.486, 13.24], [0.95, 1.356, 11.839], [13.009, 13.551, 2.991]]}}, "structure_relaxed_by_dft": {"cubic_cell_side_angstrom": 14.544, "positions_angstrom": {"Ge": [[3.841, 3.822, 11.081], [13.764, 13.813, 5.689], [3.647, 11.422, 14.061], [13.415, 7.13, 6.435], [14.121, 1.058, 1.788], [13.864, 4.169, 3.855], [14.239, 6.42, 2.907], [8.124, 1.874, 11.102], [8.074, 1.397, 6.265], [10.387, 12.203, 8.647], [6.417, 12.757, 6.83], [13.351, 7.418, 10.564], [1.181, 1.818, 8.309], [0.05, 7.876, 8.443], [12.831, 4.724, 6.068], [1.135, 0.833, 5.88], [14.176, 11.309, 5.968], [9.486, 6.017, 11.508], [2.672, 14.089, 12.033], [5.775, 7.944, 11.611], [13.806, 9.162, 0.113], [7.145, 10.17, 14.198], [3.441, 10.229, 10.138], [11.956, 10.161, 6.198], [12.453, 8.662, 12.632], [2.505, 5.886, 10.592], [9.709, 8.25, 8.556], [11.114, 7.781, 5.714], [9.034, 7.319, 1.643], [4.741, 13.865, 10.53], [4.133, 6.614, 5.626], [3.032, 8.744, 6.779], [5.458, 8.653, 2.505], [6.244, 14.079, 14.026], [0.173, 10.141, 3.873], [2.265, 6.749, 8.341], [11.938, 0.683, 6.744], [8.15, 11.572, 3.42], [6.685, 5.033, 4.201]], "Sb": [[0.922, 7.77, 4.824], [9.759, 1.419, 0.171], [11.561, 0.005, 9.33], [6.118, 4.152, 7.863], [0.763, 6.942, 0.526], [12.429, 9.947, 2.34], [10.87, 10.845, 12.32], [8.065, 11.587, 9.842], [10.099, 4.717, 5.683], [2.388, 11.237, 2.821], [0.981, 10.385, 8.163], [1.499, 2.449, 14.318], [11.671, 7.291, 3.066], [0.144, 11.717, 0.026], [6.247, 3.996, 0.587], [9.774, 10.24, 0.379], [7.508, 10.33, 7.301], [13.674, 4.315, 14.02], [6.86, 6.581, 6.353], [3.74, 12.869, 7.321]], "Te": [[11.872, 10.008, 8.904], [14.523, 5.107, 11.121], [8.994, 3.6, 8.129], [12.296, 3.204, 1.989], [2.69, 4.607, 6.86], [7.72, 14.278, 8.641], [8.684, 8.622, 11.113], [5.222, 8.85, 8.566], [5.966, 11.411, 1.686], [10.37, 1.805, 4.803], [9.68, 12.794, 1.499], [11.31, 6.144, 9.421], [9.117, 14.284, 12.555], [10.109, 12.053, 5.99], [7.002, 13.86, 4.53], [11.886, 2.414, 12.814], [5.555, 11.098, 12.114], [6.505, 7.562, 14.388], [3.406, 14.243, 0.032], [2.825, 9.061, 0.94], [5.646, 1.367, 12.078], [1.547, 11.644, 12.102], [12.538, 12.987, 13.326], [6.128, 5.264, 10.839], [3.089, 13.949, 4.818], [4.444, 5.772, 3.027], [4.291, 10.263, 4.712], [6.713, 1.316, 1.49], [8.605, 4.652, 2.417], [11.138, 6.617, 13.575], [5.886, 2.732, 5.214], [1.258, 2.356, 3.666], [3.929, 0.903, 8.46], [14.331, 13.884, 8.968], [2.841, 8.157, 11.862], [13.004, 2.892, 7.898], [3.481, 4.461, 13.688], [7.93, 8.456, 3.877], [8.548, 3.631, 13.327], [0.818, 1.396, 11.827], [12.921, 13.669, 3.19]]}}, "run_times": ["melt and quench on a learned NEP in LAMMPS, and an anneal on PET-MAD-S 1.6, 6 runs (100 atoms): 676 to 1,263 s each on 4 vCPUs (AMD EPYC, Intel Xeon).", "r²SCAN+rVV10 relaxation in VASP, 6 runs (100 atoms): 421 to 1,326 s each on 16 vCPUs (AMD EPYC, Intel Xeon).", "r²SCAN response to a field in VASP, with no result, 3 runs: 96 to 4,004 s each on 16 vCPUs (AMD EPYC, Intel Xeon).", "r²SCAN+rVV10 elastic constants in VASP, 6 runs (100 atoms): 888 to 2,991 s each on 16 vCPUs (AMD EPYC).", "HSE06 levels in VASP, 4 runs (100 atoms): 168 to 303 s each on 16 vCPUs (AMD EPYC, Intel Xeon).", "r²SCAN optical spectrum in VASP, 4 runs (100 atoms): 402 to 939 s each on 16 vCPUs (AMD EPYC).", "r²SCAN response to a field in VASP (100 atoms): 6,704 s on 16 vCPUs (AMD EPYC).", "r²SCAN+rVV10 force constants in VASP (100 atoms): 476 s on 16 vCPUs (Intel Xeon)."]}